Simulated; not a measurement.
{"series": "added H, on 4H-SiC(000-1), with one H on each top C atom", "what_changes": "the coverage", "about": "These values are gathered from the members' own records, and the series may have further members that aren't given here. A pair of members is compared in the methods that have both. The methods disagree on it if two put it in opposite orders, each by more than any stated margin, and it's otherwise too close to tell if one is within that margin. Signs are counted likewise. A percentage is null where the mean size is within the margin. Agreement between methods doesn't show that they're right.", "quantities": [{"quantity": "the mean energy of 1/2 H₂(g) → H(surface), in eV", "methods_and_checks": ["r²SCAN+rVV10, on the lowest structures that a search on learned potentials and DFT's relaxations found. A mean or a change counts from the starting surface. RPBE, rev-vdW-DF2 and HSE06 are single points on the r²SCAN+rVV10 structures and lattice, and of those only rev-vdW-DF2 has dispersion. The cell keeps the untreated lattice, so a modified layer can be strained. Energies have no zero-point, thermal or spin–orbit terms, and none is a barrier. Against measurements, r²SCAN+rVV10 overbound atoms on metals by a mean 12% of their bonds (28% for halogens), where RPBE erred by 5%, and its shifts of levels were off by 38%. Both missed our marks. No binding energy was checked on a semiconductor."], "members": [{"member": "2.0 per nm², or 1/6 for each (1×1) cell of the unreconstructed face", "note": "Back bonds broken in the cell: 1. Added atoms that lie beneath a neighbour: 0. Atoms other than H, N, O, S and halogens that lie over 1.2 Å from the starting places that they best match: 1 Si (up to 1.2 Å).", "r²SCAN+rVV10": 0.32, "RPBE": 0.39, "rev-vdW-DF2": 0.34, "HSE06": 0.36}, {"member": "4.1 per nm², or 1/3 for each (1×1) cell of the unreconstructed face", "note": "Back bonds broken in the cell: 2. Added atoms that lie beneath a neighbour: 0. Atoms other than H, N, O, S and halogens that lie over 1.2 Å from the starting places that they best match: 2 Si (up to 1.2 Å).", "r²SCAN+rVV10": 0.34, "RPBE": 0.42, "rev-vdW-DF2": 0.36, "HSE06": 0.37}, {"member": "6.1 per nm², or 1/2 for each (1×1) cell of the unreconstructed face", "note": "Back bonds broken in the cell: 3. Added atoms that lie beneath a neighbour: 0. Atoms other than H, N, O, S and halogens that lie over 1.2 Å from the starting places that they best match: 1 Si (up to 3.3 Å; 1 lifted by over 1.5 Å, and at most 2.7).", "r²SCAN+rVV10": 0.08, "RPBE": 0.18, "rev-vdW-DF2": 0.11, "HSE06": 0.1}, {"member": "8.1 per nm², or 2/3 for each (1×1) cell of the unreconstructed face", "note": "Back bonds broken in the cell: 4. Added atoms that lie beneath a neighbour: 0. Atoms other than H, N, O, S and halogens that lie over 1.2 Å from the starting places that they best match: 2 Si (up to 3.4 Å; 1 lifted by over 1.5 Å, and at most 2.7).", "r²SCAN+rVV10": 0.13, "RPBE": 0.23, "rev-vdW-DF2": 0.16, "HSE06": 0.16}, {"member": "12.2 per nm², or 1 for each (1×1) cell of the unreconstructed face", "note": "Back bonds broken in the cell: 6. Added atoms that lie beneath a neighbour: 0. Atoms other than H, N, O, S and halogens that lie over 1.2 Å from the starting places that they best match: 2 Si (up to 3.6 Å; 2 lifted by over 1.5 Å, and at most 3.1).", "r²SCAN+rVV10": 0.08, "RPBE": 0.17, "rev-vdW-DF2": 0.11, "HSE06": 0.1}], "agreement": {"margin": 0.03, "all methods": {"on_each_member's_sign": {"agree": 5, "disagree": 0}, "on_each_pair's_order": {"agree": 8, "disagree": 0, "too_close_to_tell": 2}}, "RPBE against r²SCAN+rVV10": {"on_each_member's_sign": {"agree": 5, "disagree": 0}, "on_each_pair's_order": {"agree": 8, "disagree": 0, "too_close_to_tell": 2}, "mean_difference": 0.088, "mean_absolute_difference_as_percent_of_the_mean_size": 46.3, "mean_absolute_difference_in_changes_between_members_as_percent_of_their_mean_size": 10.5}, "rev-vdW-DF2 against r²SCAN+rVV10": {"on_each_member's_sign": {"agree": 5, "disagree": 0}, "on_each_pair's_order": {"agree": 8, "disagree": 0, "too_close_to_tell": 2}, "mean_difference": 0.026, "mean_absolute_difference_as_percent_of_the_mean_size": 13.7, "mean_absolute_difference_in_changes_between_members_as_percent_of_their_mean_size": 3.9}, "HSE06 against r²SCAN+rVV10": {"on_each_member's_sign": {"agree": 5, "disagree": 0}, "on_each_pair's_order": {"agree": 8, "disagree": 0, "too_close_to_tell": 2}, "mean_difference": 0.028, "mean_absolute_difference_as_percent_of_the_mean_size": 14.7, "mean_absolute_difference_in_changes_between_members_as_percent_of_their_mean_size": 6.6}}}, {"quantity": "the rise of the vacuum level over the slab's inside, in eV", "methods_and_checks": ["r²SCAN+rVV10, on the lowest structures that a search on learned potentials and DFT's relaxations found. A mean or a change counts from the starting surface. RPBE, rev-vdW-DF2 and HSE06 are single points on the r²SCAN+rVV10 structures and lattice, and of those only rev-vdW-DF2 has dispersion. The cell keeps the untreated lattice, so a modified layer can be strained. Energies have no zero-point, thermal or spin–orbit terms, and none is a barrier. Against measurements, r²SCAN+rVV10 overbound atoms on metals by a mean 12% of their bonds (28% for halogens), where RPBE erred by 5%, and its shifts of levels were off by 38%. Both missed our marks. No binding energy was checked on a semiconductor. A rebuilt layer's shift of levels depends on the structure that its search ended in, which all the methods share. In 76 such layers a second search moved it by a mean 22% (0.24 eV) in r²SCAN+rVV10, and by up to 2 eV, with a change of sign. It moved 78 plain overlayers' shifts by a mean 4%, and seven of those by 0.05 to 0.5 eV."], "members": [{"member": "2.0 per nm², or 1/6 for each (1×1) cell of the unreconstructed face", "r²SCAN+rVV10": 0.24, "RPBE": 0.23, "rev-vdW-DF2": 0.22, "HSE06": 0.23}, {"member": "4.1 per nm², or 1/3 for each (1×1) cell of the unreconstructed face", "r²SCAN+rVV10": 0.46, "RPBE": 0.44, "rev-vdW-DF2": 0.43, "HSE06": 0.45}, {"member": "6.1 per nm², or 1/2 for each (1×1) cell of the unreconstructed face", "r²SCAN+rVV10": 0.41, "RPBE": 0.41, "rev-vdW-DF2": 0.38, "HSE06": 0.41}, {"member": "8.1 per nm², or 2/3 for each (1×1) cell of the unreconstructed face", "r²SCAN+rVV10": 0.6, "RPBE": 0.6, "rev-vdW-DF2": 0.57, "HSE06": 0.6}, {"member": "12.2 per nm², or 1 for each (1×1) cell of the unreconstructed face", "r²SCAN+rVV10": 0.71, "RPBE": 0.71, "rev-vdW-DF2": 0.66, "HSE06": 0.71}], "agreement": {"margin": 0.03, "all methods": {"on_each_member's_sign": {"agree": 5, "disagree": 0}, "on_each_pair's_order": {"agree": 9, "disagree": 0, "too_close_to_tell": 1}}, "RPBE against r²SCAN+rVV10": {"on_each_member's_sign": {"agree": 5, "disagree": 0}, "on_each_pair's_order": {"agree": 9, "disagree": 0, "too_close_to_tell": 1}, "mean_difference": -0.006, "mean_absolute_difference_as_percent_of_the_mean_size": 1.2, "mean_absolute_difference_in_changes_between_members_as_percent_of_their_mean_size": 4.4}, "rev-vdW-DF2 against r²SCAN+rVV10": {"on_each_member's_sign": {"agree": 5, "disagree": 0}, "on_each_pair's_order": {"agree": 10, "disagree": 0}, "mean_difference": -0.032, "mean_absolute_difference_as_percent_of_the_mean_size": 6.6, "mean_absolute_difference_in_changes_between_members_as_percent_of_their_mean_size": 5.3}, "HSE06 against r²SCAN+rVV10": {"on_each_member's_sign": {"agree": 5, "disagree": 0}, "on_each_pair's_order": {"agree": 10, "disagree": 0}, "mean_difference": -0.004, "mean_absolute_difference_as_percent_of_the_mean_size": 0.8, "mean_absolute_difference_in_changes_between_members_as_percent_of_their_mean_size": 2.7}}}, {"quantity": "the energy to take off SiH(g), in eV", "methods_and_checks": ["r²SCAN+rVV10. Each value is one local removal from the lowest structure that a search found, with ligands from within 5 Å. What stays behind was only relaxed, so a value is an upper bound, and can jump by several eV between members with the atom that was within reach and how well its hole heals. All the methods share those structures, so their agreement doesn't make such a jump a trend in etching. None has been checked against a measurement. RPBE, rev-vdW-DF2 and HSE06 are single points on the r²SCAN+rVV10 structures and lattice, and of those only rev-vdW-DF2 has dispersion. The cell keeps the untreated lattice, so a modified layer can be strained. Energies have no zero-point, thermal or spin–orbit terms, and none is a barrier."], "members": [{"member": "2.0 per nm², or 1/6 for each (1×1) cell of the unreconstructed face", "note": "Bonds cut: 3 C–Si. It had 1 of its 1 ligand already.", "r²SCAN+rVV10": 9.05, "RPBE": 8.27, "rev-vdW-DF2": 8.93, "HSE06": 9.07}, {"member": "4.1 per nm², or 1/3 for each (1×1) cell of the unreconstructed face", "note": "Bonds cut: 3 C–Si. It had 1 of its 1 ligand already. With the rest in its lowest known form it would be 4.75 eV in r²SCAN+rVV10.", "r²SCAN+rVV10": 9.01, "RPBE": 8.19, "rev-vdW-DF2": 8.88, "HSE06": 9.02}], "agreement": {"margin": 0.03, "all methods": {"on_each_member's_sign": {"agree": 2, "disagree": 0}, "on_each_pair's_order": {"agree": 1, "disagree": 0}}, "RPBE against r²SCAN+rVV10": {"on_each_member's_sign": {"agree": 2, "disagree": 0}, "on_each_pair's_order": {"agree": 1, "disagree": 0}, "mean_difference": -0.8, "mean_absolute_difference_as_percent_of_the_mean_size": 8.9, "mean_absolute_difference_in_changes_between_members_as_percent_of_their_mean_size": 100.0}, "rev-vdW-DF2 against r²SCAN+rVV10": {"on_each_member's_sign": {"agree": 2, "disagree": 0}, "on_each_pair's_order": {"agree": 1, "disagree": 0}, "mean_difference": -0.125, "mean_absolute_difference_as_percent_of_the_mean_size": 1.4, "mean_absolute_difference_in_changes_between_members_as_percent_of_their_mean_size": 25.0}, "HSE06 against r²SCAN+rVV10": {"on_each_member's_sign": {"agree": 2, "disagree": 0}, "on_each_pair's_order": {"agree": 1, "disagree": 0}, "mean_difference": 0.015, "mean_absolute_difference_as_percent_of_the_mean_size": 0.2, "mean_absolute_difference_in_changes_between_members_as_percent_of_their_mean_size": 25.0}}}, {"quantity": "the energy to take off SiH₄(g), in eV", "methods_and_checks": ["r²SCAN+rVV10. Each value is one local removal from the lowest structure that a search found, with ligands from within 5 Å. What stays behind was only relaxed, so a value is an upper bound, and can jump by several eV between members with the atom that was within reach and how well its hole heals. All the methods share those structures, so their agreement doesn't make such a jump a trend in etching. None has been checked against a measurement. RPBE, rev-vdW-DF2 and HSE06 are single points on the r²SCAN+rVV10 structures and lattice, and of those only rev-vdW-DF2 has dispersion. The cell keeps the untreated lattice, so a modified layer can be strained. Energies have no zero-point, thermal or spin–orbit terms, and none is a barrier."], "members": [{"member": "2.0 per nm², or 1/6 for each (1×1) cell of the unreconstructed face", "note": "Bonds cut: 3 C–Si and 3 C–H. It had 1 of its 4 ligands, and took 3 from other atoms.", "r²SCAN+rVV10": 5.95, "RPBE": 4.4, "rev-vdW-DF2": 5.19, "HSE06": 5.67}, {"member": "4.1 per nm², or 1/3 for each (1×1) cell of the unreconstructed face", "note": "Bonds cut: 3 C–H and 3 C–Si. It had 1 of its 4 ligands, and took 3 from other atoms.", "r²SCAN+rVV10": 5.9, "RPBE": 4.32, "rev-vdW-DF2": 5.13, "HSE06": 5.61}, {"member": "6.1 per nm², or 1/2 for each (1×1) cell of the unreconstructed face", "note": "Bonds cut: 1 C–Si and 1 C–H. It had 3 of its 4 ligands, and took 1 from other atoms.", "r²SCAN+rVV10": 4.03, "RPBE": 3.33, "rev-vdW-DF2": 4.04, "HSE06": 3.88}, {"member": "8.1 per nm², or 2/3 for each (1×1) cell of the unreconstructed face", "note": "Bonds cut: 1 C–Si and 1 C–H. It had 3 of its 4 ligands, and took 1 from other atoms. With the rest in its lowest known form it would be 3.43 eV in r²SCAN+rVV10. Its own record lists a doubt.", "r²SCAN+rVV10": 4.06, "RPBE": 3.32, "rev-vdW-DF2": 4.08, "HSE06": 3.89}, {"member": "12.2 per nm², or 1 for each (1×1) cell of the unreconstructed face", "note": "Bonds cut: 1 C–Si and 1 C–H. It had 3 of its 4 ligands, and took 1 from other atoms.", "r²SCAN+rVV10": 3.85, "RPBE": 3.11, "rev-vdW-DF2": 3.86, "HSE06": 3.69}], "agreement": {"margin": 0.03, "all methods": {"on_each_member's_sign": {"agree": 5, "disagree": 0}, "on_each_pair's_order": {"agree": 9, "disagree": 0, "too_close_to_tell": 1}}, "RPBE against r²SCAN+rVV10": {"on_each_member's_sign": {"agree": 5, "disagree": 0}, "on_each_pair's_order": {"agree": 9, "disagree": 0, "too_close_to_tell": 1}, "mean_difference": -1.06, "mean_absolute_difference_as_percent_of_the_mean_size": 22.3, "mean_absolute_difference_in_changes_between_members_as_percent_of_their_mean_size": 42.3}, "rev-vdW-DF2 against r²SCAN+rVV10": {"on_each_member's_sign": {"agree": 5, "disagree": 0}, "on_each_pair's_order": {"agree": 9, "disagree": 0, "too_close_to_tell": 1}, "mean_difference": -0.298, "mean_absolute_difference_as_percent_of_the_mean_size": 6.6, "mean_absolute_difference_in_changes_between_members_as_percent_of_their_mean_size": 38.7}, "HSE06 against r²SCAN+rVV10": {"on_each_member's_sign": {"agree": 5, "disagree": 0}, "on_each_pair's_order": {"agree": 9, "disagree": 0, "too_close_to_tell": 1}, "mean_difference": -0.21, "mean_absolute_difference_as_percent_of_the_mean_size": 4.4, "mean_absolute_difference_in_changes_between_members_as_percent_of_their_mean_size": 6.6}}}, {"quantity": "the energy to take off CH₄(g), in eV", "methods_and_checks": ["r²SCAN+rVV10. Each value is one local removal from the lowest structure that a search found, with ligands from within 5 Å. What stays behind was only relaxed, so a value is an upper bound, and can jump by several eV between members with the atom that was within reach and how well its hole heals. All the methods share those structures, so their agreement doesn't make such a jump a trend in etching. None has been checked against a measurement. RPBE, rev-vdW-DF2 and HSE06 are single points on the r²SCAN+rVV10 structures and lattice, and of those only rev-vdW-DF2 has dispersion. The cell keeps the untreated lattice, so a modified layer can be strained. Energies have no zero-point, thermal or spin–orbit terms, and none is a barrier."], "members": [{"member": "2.0 per nm², or 1/6 for each (1×1) cell of the unreconstructed face", "note": "Bonds cut: 3 C–Si, 1 Si–H and 2 C–H. It had 1 of its 4 ligands, and took 3 from other atoms.", "r²SCAN+rVV10": 2.72, "RPBE": 1.66, "rev-vdW-DF2": 2.39, "HSE06": 2.51}, {"member": "4.1 per nm², or 1/3 for each (1×1) cell of the unreconstructed face", "note": "Bonds cut: 2 C–H, 3 C–Si and 1 Si–H. It had 1 of its 4 ligands, and took 3 from other atoms.", "r²SCAN+rVV10": 2.23, "RPBE": 1.16, "rev-vdW-DF2": 1.9, "HSE06": 2.01}, {"member": "6.1 per nm², or 1/2 for each (1×1) cell of the unreconstructed face", "note": "Bonds cut: 3 C–Si, 1 Si–H and 2 C–H. It had 1 of its 4 ligands, and took 3 from other atoms.", "r²SCAN+rVV10": 3.7, "RPBE": 2.55, "rev-vdW-DF2": 3.34, "HSE06": 3.53}, {"member": "8.1 per nm², or 2/3 for each (1×1) cell of the unreconstructed face", "note": "Bonds cut: 2 C–Si and 2 C–H. It had 2 of its 4 ligands, and took 2 from other atoms.", "r²SCAN+rVV10": 1.1, "RPBE": 0.23, "rev-vdW-DF2": 0.93, "HSE06": 0.89}, {"member": "12.2 per nm², or 1 for each (1×1) cell of the unreconstructed face", "note": "Bonds cut: 3 C–Si, 2 C–H and 1 Si–H. It had 1 of its 4 ligands, and took 3 from other atoms.", "r²SCAN+rVV10": 3.75, "RPBE": 2.46, "rev-vdW-DF2": 3.39, "HSE06": 3.5}], "agreement": {"margin": 0.03, "all methods": {"on_each_member's_sign": {"agree": 5, "disagree": 0}, "on_each_pair's_order": {"agree": 9, "disagree": 1}}, "RPBE against r²SCAN+rVV10": {"on_each_member's_sign": {"agree": 5, "disagree": 0}, "on_each_pair's_order": {"agree": 9, "disagree": 1}, "mean_difference": -1.09, "mean_absolute_difference_as_percent_of_the_mean_size": 40.3, "mean_absolute_difference_in_changes_between_members_as_percent_of_their_mean_size": 13.7}, "rev-vdW-DF2 against r²SCAN+rVV10": {"on_each_member's_sign": {"agree": 5, "disagree": 0}, "on_each_pair's_order": {"agree": 10, "disagree": 0}, "mean_difference": -0.31, "mean_absolute_difference_as_percent_of_the_mean_size": 11.5, "mean_absolute_difference_in_changes_between_members_as_percent_of_their_mean_size": 6.1}, "HSE06 against r²SCAN+rVV10": {"on_each_member's_sign": {"agree": 5, "disagree": 0}, "on_each_pair's_order": {"agree": 9, "disagree": 0, "too_close_to_tell": 1}, "mean_difference": -0.212, "mean_absolute_difference_as_percent_of_the_mean_size": 7.9, "mean_absolute_difference_in_changes_between_members_as_percent_of_their_mean_size": 2.5}}}, {"quantity": "the mean energy of 1/2 H₂(g) → H(surface), with the RPA, in eV", "methods_and_checks": ["r²SCAN+rVV10, as for the other mean energy. The RPA is exact exchange and the random-phase approximation's correlation on PBEsol's orbitals, in the DFT code, as single points without spin on the r²SCAN+rVV10 structures, and rSE adds renormalised single excitations. The slabs have one shifted k-point, or 2×2 where that needed a large correction, and 10 Å or more of vacuum, and the response a cutoff of 200 eV, with the DFT code's own corrections for the mesh and that cutoff. A 2×2 mesh moved three such energies by at most 2%, and six with large corrections by 1 to 22% (about 0.02 eV at most). 400 eV moved three on Si(100) by about 1%. These values haven't been checked against measurements."], "members": [{"member": "2.0 per nm², or 1/6 for each (1×1) cell of the unreconstructed face", "r²SCAN+rVV10": 0.32, "RPA": 0.39, "RPA+rSE": 0.35}, {"member": "4.1 per nm², or 1/3 for each (1×1) cell of the unreconstructed face", "r²SCAN+rVV10": 0.34, "RPA": 0.41, "RPA+rSE": 0.37}, {"member": "6.1 per nm², or 1/2 for each (1×1) cell of the unreconstructed face", "r²SCAN+rVV10": 0.08, "RPA": 0.13, "RPA+rSE": 0.1}, {"member": "8.1 per nm², or 2/3 for each (1×1) cell of the unreconstructed face", "r²SCAN+rVV10": 0.13, "RPA": 0.19, "RPA+rSE": 0.16}, {"member": "12.2 per nm², or 1 for each (1×1) cell of the unreconstructed face", "r²SCAN+rVV10": 0.08, "RPA": 0.13, "RPA+rSE": 0.1}], "agreement": {"margin": 0.03, "all methods": {"on_each_member's_sign": {"agree": 5, "disagree": 0}, "on_each_pair's_order": {"agree": 8, "disagree": 0, "too_close_to_tell": 2}}, "RPA against r²SCAN+rVV10": {"on_each_member's_sign": {"agree": 5, "disagree": 0}, "on_each_pair's_order": {"agree": 8, "disagree": 0, "too_close_to_tell": 2}, "mean_difference": 0.06, "mean_absolute_difference_as_percent_of_the_mean_size": 31.6, "mean_absolute_difference_in_changes_between_members_as_percent_of_their_mean_size": 7.9}, "RPA+rSE against r²SCAN+rVV10": {"on_each_member's_sign": {"agree": 5, "disagree": 0}, "on_each_pair's_order": {"agree": 8, "disagree": 0, "too_close_to_tell": 2}, "mean_difference": 0.026, "mean_absolute_difference_as_percent_of_the_mean_size": 13.7, "mean_absolute_difference_in_changes_between_members_as_percent_of_their_mean_size": 3.9}}}, {"quantity": "the energy to take off SiH₃(g), in eV", "methods_and_checks": ["r²SCAN+rVV10. Each value is one local removal from the lowest structure that a search found, with ligands from within 5 Å. What stays behind was only relaxed, so a value is an upper bound, and can jump by several eV between members with the atom that was within reach and how well its hole heals. All the methods share those structures, so their agreement doesn't make such a jump a trend in etching. None has been checked against a measurement. RPBE, rev-vdW-DF2 and HSE06 are single points on the r²SCAN+rVV10 structures and lattice, and of those only rev-vdW-DF2 has dispersion. The cell keeps the untreated lattice, so a modified layer can be strained. Energies have no zero-point, thermal or spin–orbit terms, and none is a barrier."], "members": [{"member": "6.1 per nm², or 1/2 for each (1×1) cell of the unreconstructed face", "note": "Bonds cut: 1 C–Si. It had 3 of its 3 ligands already.", "r²SCAN+rVV10": 3.47, "RPBE": 2.83, "rev-vdW-DF2": 3.53, "HSE06": 3.34}, {"member": "8.1 per nm², or 2/3 for each (1×1) cell of the unreconstructed face", "note": "Bonds cut: 1 C–Si. It had 3 of its 3 ligands already.", "r²SCAN+rVV10": 3.49, "RPBE": 2.83, "rev-vdW-DF2": 3.56, "HSE06": 3.35}, {"member": "12.2 per nm², or 1 for each (1×1) cell of the unreconstructed face", "note": "Bonds cut: 1 C–Si. It had 3 of its 3 ligands already.", "r²SCAN+rVV10": 3.29, "RPBE": 2.74, "rev-vdW-DF2": 3.39, "HSE06": 3.19}], "agreement": {"margin": 0.03, "all methods": {"on_each_member's_sign": {"agree": 3, "disagree": 0}, "on_each_pair's_order": {"agree": 2, "disagree": 0, "too_close_to_tell": 1}}, "RPBE against r²SCAN+rVV10": {"on_each_member's_sign": {"agree": 3, "disagree": 0}, "on_each_pair's_order": {"agree": 2, "disagree": 0, "too_close_to_tell": 1}, "mean_difference": -0.617, "mean_absolute_difference_as_percent_of_the_mean_size": 18.0, "mean_absolute_difference_in_changes_between_members_as_percent_of_their_mean_size": 55.0}, "rev-vdW-DF2 against r²SCAN+rVV10": {"on_each_member's_sign": {"agree": 3, "disagree": 0}, "on_each_pair's_order": {"agree": 2, "disagree": 0, "too_close_to_tell": 1}, "mean_difference": 0.0767, "mean_absolute_difference_as_percent_of_the_mean_size": 2.2, "mean_absolute_difference_in_changes_between_members_as_percent_of_their_mean_size": 20.0}, "HSE06 against r²SCAN+rVV10": {"on_each_member's_sign": {"agree": 3, "disagree": 0}, "on_each_pair's_order": {"agree": 2, "disagree": 0, "too_close_to_tell": 1}, "mean_difference": -0.123, "mean_absolute_difference_as_percent_of_the_mean_size": 3.6, "mean_absolute_difference_in_changes_between_members_as_percent_of_their_mean_size": 20.0}}}]}